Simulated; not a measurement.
{"material": "amorphous Hf₆₃Ti₂₀La₁₇ oxide", "nominal_atomic_percent": {"Hf": 21.61, "La": 5.83, "O": 65.69, "Ti": 6.86}, "how_its_cells_were_made": "The learned potential PET-MAD-S 1.6 cooled 6 melts of about 102 atoms (starting temperature 4200 to 4300 K) at 92 to 95 K/ps, with its pressure corrected to DFT's, to 45% of their starting temperature, and then to 300 K in a few ps. VASP, in r²SCAN+rVV10 without spin, then relaxed each glass's atoms and volume at 0 K. Springs kept the hot anions from pairing. So fast a quench leaves more disorder than a real glass has, and the composition may really crystallise or unmix.", "cell": "Number 3 of 6. One cell's values scatter about the glass's.", "atoms_in_the_cell": {"Hf": 22, "La": 6, "O": 67, "Ti": 7}, "structure": {"method": "A learned potential's quench, last relaxed in r²SCAN+rVV10 by our DFT code.", "cubic_cell_side_angstrom": 11.039, "positions_angstrom": {"Hf": [[1.83, 4.08, 1.2], [8.63, 5.65, 7.94], [8.59, 0.63, 6.43], [2.35, 6.96, 8.33], [1.79, 3.14, 9.12], [6.92, 5.39, 4.59], [3.48, 4.44, 6.6], [8.43, 8.68, 8.88], [1.21, 7.68, 2.03], [4.14, 8.17, 0.46], [0.4, 6.14, 5.38], [6.35, 2.95, 7.27], [3.26, 9.87, 4.08], [8.85, 2.67, 9.63], [10.66, 5.82, 10.63], [10.65, 3.11, 6.54], [9.88, 4.8, 3.03], [8.69, 8.05, 5.05], [3.82, 6.04, 3.73], [4.83, 3.05, 10.24], [5.4, 6.45, 8.9], [6.86, 2.64, 1.7]], "La": [[5.91, 9.66, 6.54], [0.75, 9.58, 6.48], [6.32, 10.95, 10.08], [9.02, 9.86, 1.52], [0.49, 1.52, 3.4], [7.35, 5.78, 0.57]], "O": [[1.15, 10.88, 10.16], [3.3, 7.1, 2.05], [0.06, 3.53, 2.14], [8.77, 7.51, 7.1], [5.81, 7.17, 10.86], [5.86, 6.34, 2.96], [7.77, 9.28, 10.62], [4.96, 4.87, 5.06], [4.32, 8.08, 4.34], [10.34, 9.44, 9.16], [6.71, 1.29, 6.26], [10.62, 8.02, 5.1], [4.84, 4.13, 8.37], [9.02, 6.88, 9.68], [7.31, 0.57, 1.84], [6.7, 2.31, 9.18], [0.31, 6.25, 3.32], [7.73, 10.44, 8.01], [3.41, 4.33, 2.63], [10.38, 5.13, 6.95], [2.34, 2.15, 1.78], [7.93, 8.32, 3.08], [5.94, 10.12, 4.07], [2.77, 2.32, 4.49], [3.29, 1.73, 9.52], [1.22, 5.97, 0.91], [7.74, 4.13, 3.05], [1.68, 2.92, 6.86], [3.64, 7.01, 9.87], [5.76, 4.06, 0.71], [2.21, 9.06, 8.67], [4.0, 10.73, 5.76], [2.11, 0.4, 7.57], [7.27, 4.67, 6.5], [2.4, 5.47, 5.12], [4.09, 6.4, 7.3], [6.41, 8.03, 8.3], [8.92, 5.98, 4.54], [10.9, 4.07, 4.77], [2.14, 4.91, 8.2], [5.52, 1.99, 3.17], [10.76, 8.28, 0.69], [1.74, 0.05, 4.96], [9.56, 4.53, 9.4], [7.0, 5.25, 9.17], [5.47, 9.19, 1.82], [3.77, 0.19, 2.73], [2.15, 8.74, 0.52], [9.54, 5.76, 1.28], [5.42, 1.58, 0.48], [9.26, 0.77, 10.2], [8.69, 2.67, 7.5], [4.34, 2.52, 6.58], [10.34, 0.17, 7.38], [4.74, 10.83, 8.26], [0.71, 7.11, 9.52], [6.7, 7.4, 5.17], [8.37, 9.98, 5.42], [1.72, 8.75, 3.63], [10.66, 10.87, 2.41], [4.16, 9.97, 10.54], [8.31, 3.14, 0.44], [9.91, 1.7, 5.28], [0.63, 3.95, 10.56], [1.42, 7.36, 6.63], [3.12, 3.96, 10.65], [10.96, 2.26, 8.77]], "Ti": [[10.72, 0.35, 9.19], [0.84, 8.92, 10.25], [2.95, 1.2, 6.16], [6.08, 8.21, 3.37], [5.65, 0.06, 2.61], [3.66, 2.43, 2.98], [3.17, 10.81, 9.13]]}}, "density": {"method": "The volume that VASP's r²SCAN+rVV10 gave after the learned potential's quench.", "known_error": "It was 4% from the measured density (root mean square) in 45 oxide glasses and dense films.", "g_per_cm3": 7.61}, "thermal_conductivity": {"method": "Calculated by the harmonic theory of Allen and Feldman, in r²SCAN+rVV10 without spin, by our plane-wave PAW DFT code. That relaxed the cell's atoms again at its volume, to 0.003 eV/Å, and found its force constants by perturbation theory, at 500 eV and Γ. They were interpolated to 4×4×4 wavevectors, with the long-ranged forces of the Born charges. A mode's diffusivity sums its couplings to the others by the heat flux, and we gave that sum's delta function a Gaussian's standard deviation of 1.1 meV, which is four spacings of the lower half of the modes. The modes have Bose–Einstein statistics, and the structure is frozen at every temperature. Anharmonicity, the long free paths of sound waves, any electrons' heat and a film's interfaces are left out.", "known_error": "It usually reads low, and it failed its check on films. For about 55 bulk oxide glasses at room temperature, it gave a median 0.8 of the measured value, and 0.65 to 1.1 for eight in ten. About a quarter of those were measured as diffusivities, which we multiplied by our own heat capacities. For 19 oxide and nitride films the median was 0.8 too, but that range was 0.5 to 1.6, and it predicted the changes between one laboratory's films no better than assuming none. In–Zn and In–Ga–Zn oxides read 0.45 to 0.75, and no oxide of Hf or Zr could be checked. Other temperatures are nearly unchecked, and the cold values can be much lower still, as Si₃N₄'s was at 100 K.", "cautions": ["Some of these results are doubtful; see the notes after them."], "at_300_k_w_per_m_k": 0.798, "along_x_y_and_z_at_300_k_w_per_m_k": [0.812, 0.833, 0.749], "by_temperature_w_per_m_k": {"100 K": 0.402, "150 K": 0.55, "200 K": 0.661, "250 K": 0.741, "300 K": 0.798, "400 K": 0.87, "500 K": 0.909, "600 K": 0.933}, "notes_on_the_results": {"cautions": ["In this cell, some interpolated modes away from Γ are imaginary, and are left out."]}}, "dielectric_response": {"method": "Perturbation theory in r²SCAN+rVV10 by our DFT code, on a shifted 2×2×2 mesh, with the ions' part from the harmonic modes at Γ. One soft mode can dominate that part in a cell.", "known_error": "These weren't themselves checked against measurements. In 356 oxide cells both constants were a median 2% above those of a method in VASP, whose static constant erred by about 25% against measured oxides. That one was 1.6 to 1.8 times too high for five of nine films with much La or Zr, and only 0.4 to 0.6 of the four highest measured constants, those of Nb₂O₅, SrTa₂O₆, LaLuO₃ and a bismuth borate.", "electronic_dielectric_constant": 4.41, "static_dielectric_constant": 23.9, "mean_born_charges_e": {"Hf": 5.03, "La": 4.29, "O": -2.54, "Ti": 4.77}}, "run_times": ["r²SCAN+rVV10 relaxation, perturbation theory with a field and Allen–Feldman sums in our DFT code (102 atoms): 850 s on 16 vCPUs (AMD EPYC)."]}